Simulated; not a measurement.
{"formula": "GaAl7N8", "space_group": "Cm", "property": "a dopant's or impurity's charge states, levels and formation energy", "of": {"defect": "Pb on Al's site", "site": ["Al", "2a", 0.5827, 0, 0.666]}, "series": ["Guests on Al's site in GaAl7N8 (Cm)", "Pb on Al's site in different crystals"], "results": {"r²SCAN": {"method": {"name": "r²SCAN supercell at one k-point, searched from several starting structures in PBEsol, corrected for its size, and set against HSE06's band edges, with the energies of the states that are stable or nearly so from a larger supercell of 128 atoms", "program": "VASP 6.6.1 for the supercells and the alignment of the band edges, and our DFT code for the host's permittivities, gap in HSE06 and competing phases, with our own scripts for the search, the relaxations and the size correction", "known_error": "As it's run here, 16 levels of single donors were 0.12 eV from measured ones on average, or 39% of their mean depth. It gave no value for 4 more, which may be the harder ones. The tests of the method as it's run here weren't blind: the calculation, and our rules for which values count, were refined after results on those cases had been seen, though nothing was fitted to them. With earlier builds and no larger supercell, a blind test missed our pass mark on 20 donors, whose depths were 0.15 eV from measured ones on average (75% of the mean depth). Formation energies were checked only for 8 interstitial 3d metals in Si, and were 0.43 eV (16%) from measured ones on average, and mostly too low.", "formation_energies": "They are VASP's, all lowered by 0.07 eV, which is our DFT code's difference from it on single points at a charge of +1, each with its own elements. That is because VASP's PAW files here are lighter."}, "values": {"host_band_gap_in_HSE06_eV": 5.23, "stable_charges": [1, 0, -1], "transition_levels": [{"charges": "+1/0", "above_valence_band_eV": 3.32, "below_conduction_band_eV": 1.91}, {"charges": "0/-1", "above_valence_band_eV": 3.64, "below_conduction_band_eV": 1.59}], "formation_energy_with_fermi_level_at_valence_band_top_eV": {"+1": 1.57, "0": 4.89, "-1": 8.53, "-2": 14.36}, "formation_energy_with_fermi_level_in_mid_gap_eV": 4.18, "growth_for_these_energies": {"favours_the_defect": "most", "chemical_potentials_from_elements_at_0_K_eV": {"Pb": 0.0, "Al": -2.23}, "in_equilibrium_with": ["N₂ gas at 1000 K and 1 bar", "elemental Pb", "solid AlN from the Materials Project"]}, "unpaired_electrons": {"+1": 0, "0": 1, "-1": 0}, "capture_of_a_carrier": {"charge_before": 0, "captures": "hole", "zero_phonon_line_eV": 3.32, "relaxation_energy_eV": 0.79, "mean_phonon_energy_meV": 73, "huang_rhys_factor": 10.9, "classical_barrier_to_nonradiative_capture_eV": 2.01, "emission_peak_if_radiative_eV": 2.52, "emission_width_at_300_K_eV": 0.6}}, "bader_charges": {"method": "Bader's partition of r²SCAN's density in our DFT code, on VASP's structures and spins, in units of e. They are usually much smaller than formal charges.", "by_the_cell's_charge": {"+1": {"guest": 1.62, "atom_that_it_replaces": 2.5, "nearest_neighbours": [{"element": "N", "count": 4, "mean_charge": -2.06, "in_the_perfect_crystal": -2.45}]}, "0": {"guest": 1.23, "atom_that_it_replaces": 2.5, "nearest_neighbours": [{"element": "N", "count": 4, "mean_charge": -2.15, "in_the_perfect_crystal": -2.45}]}, "−1": {"guest": 0.95, "atom_that_it_replaces": 2.5, "nearest_neighbours": [{"element": "N", "count": 4, "mean_charge": -2.27, "in_the_perfect_crystal": -2.45}]}}}, "second_code": {"method": "Our DFT code repeated the stable states in r²SCAN as single points on VASP's structures and spins, with its own PAW files and its own energies of the elements. It then searched each for a lower electronic state, with the spin free and the atoms held. The structures, the band edges, any change in a larger supercell and any hydrogen-like estimate are taken from the first calculation, so those aren't checked.", "levels_above_valence_band": {"(+1/0)": {"VASP_eV": 3.32, "dft_eV": 3.33, "difference_as_percent_of_the_gap": 0.2}, "(0/−1)": {"VASP_eV": 3.64, "dft_eV": 3.64, "difference_as_percent_of_the_gap": 0.0}}, "formation_energy_from_the_elements_in_mid_gap": {"VASP_eV": 6.48, "dft_eV": 6.41, "difference_as_percent": -1.1}, "search_by_charge": {"+1": "It found no state more than 0.05 eV lower.", "0": "It found no state more than 0.05 eV lower.", "−1": "It found no state more than 0.05 eV lower."}}, "g0w0": {"method": "Our DFT code ran G₀W₀ from r²SCAN, without spin–orbit coupling, on the host's own cell, with a k-mesh of 3×3×3, and on the defect's closed shells, with the supercell's 64 sites and one k-point. A closed shell's quasiparticle gives the level with the atoms held, and our own code corrects that for the cell's size, taking its charge as a point. VASP's energy of the relaxation that follows is added where an electron leaves, and subtracted where one arrives. A level that takes several electrons at once is the mean of its steps. These levels weren't converged in the cell's size or checked against measurements, and a d or f level can depend strongly on the functional from which G₀W₀ starts.", "host's_gap_eV": 5.96, "levels": {"(+1/0)": {"r²SCAN's_level_as_percent_of_HSE06's_gap": 63, "G₀W₀'s_level_above_its_valence_band_eV": 3.6, "as_percent_of_its_gap": 60, "steps": [{"from_charge": 1, "to_charge": 0, "G₀W₀'s_level_with_the_atoms_held_eV": 4.46, "r²SCAN's_relaxation_energy_eV": 0.89, "change_in_a_larger_supercell_eV": 0.03}]}, "(0/−1)": {"r²SCAN's_level_as_percent_of_HSE06's_gap": 70, "G₀W₀'s_level_above_its_valence_band_eV": 3.83, "as_percent_of_its_gap": 64, "steps": [{"from_charge": -1, "to_charge": 0, "G₀W₀'s_level_with_the_atoms_held_eV": 2.84, "r²SCAN's_relaxation_energy_eV": 0.88, "change_in_a_larger_supercell_eV": 0.1}]}}}}, "HSE06": {"method": {"name": "HSE06 supercell at one k-point, with the atoms relaxed from where r²SCAN left them after a search in PBEsol, and corrected for its size, with r²SCAN's changes of energy in a larger supercell of 128 atoms", "program": "Our DFT code, after the semilocal runs in VASP 6.6.1, with our own scripts for the search, the relaxations and the size correction", "known_error": "As it's run here, 19 levels of single donors were 0.10 eV from measured ones on average, or 32% of their mean depth. It gave no value for 1 more, which may be the harder ones. The tests of the method as it's run here weren't blind: the calculation, and our rules for which values count, were refined after results on those cases had been seen, though nothing was fitted to them. With an earlier build of VASP, no larger supercell and the atoms held, a blind test missed our pass mark on 20 donors, whose depths were 0.13 eV from measured ones on average (59% of the mean depth)."}, "values": {"host_band_gap_eV": 5.23, "stable_charges": [1, 0, -1], "transition_levels": [{"charges": "+1/0", "above_valence_band_eV": 3.38, "below_conduction_band_eV": 1.84}, {"charges": "0/-1", "above_valence_band_eV": 3.56, "below_conduction_band_eV": 1.67}], "capture_of_a_carrier": {"charge_before": 0, "captures": "hole", "zero_phonon_line_eV": 3.38, "relaxation_energy_eV": 0.87, "mean_phonon_energy_meV": 74, "huang_rhys_factor": 11.8, "classical_barrier_to_nonradiative_capture_eV": 1.8, "emission_peak_if_radiative_eV": 2.51, "emission_width_at_300_K_eV": 0.63}}}, "DD-RSH-CAM": {"method": {"name": "DD-RSH-CAM supercell at one k-point, with the atoms relaxed from where r²SCAN left them after a search in PBEsol, and corrected for its size, with r²SCAN's changes of energy in a larger supercell of 128 atoms", "program": "Our DFT code, after the semilocal runs in VASP 6.6.1, with our own scripts for the search, the relaxations and the size correction", "known_error": "As it's run here, 20 levels of single donors were 0.15 eV from measured ones on average, or 50% of their mean depth, and mostly too deep. The tests of the method as it's run here weren't blind: the calculation, and our rules for which values count, were refined after results on those cases had been seen, though nothing was fitted to them. With an earlier build of VASP, no larger supercell and the atoms held, a blind test missed our pass mark on 17 donors, whose depths were 0.19 eV from measured ones on average (79% of the mean depth)."}, "values": {"host_band_gap_eV": 5.99, "stable_charges": [1, 0, -1], "transition_levels": [{"charges": "+1/0", "above_valence_band_eV": 4.01, "below_conduction_band_eV": 1.98}, {"charges": "0/-1", "above_valence_band_eV": 4.2, "below_conduction_band_eV": 1.79}], "capture_of_a_carrier": {"charge_before": 0, "captures": "hole", "zero_phonon_line_eV": 4.01, "relaxation_energy_eV": 0.9, "mean_phonon_energy_meV": 75, "huang_rhys_factor": 12.0, "classical_barrier_to_nonradiative_capture_eV": 2.71, "emission_peak_if_radiative_eV": 3.11, "emission_width_at_300_K_eV": 0.64}}}}, "agreement": "The functionals r²SCAN, HSE06 and DD-RSH-CAM agree that this defect can turn positive (a donor level) or negative (an acceptor level), and that it is stable at a charge of +1, 0 and −1. A level counts here however deep it is, and needn't dope the crystal. Of the levels that can be compared, (+1/0) differs most: r²SCAN, HSE06 and DD-RSH-CAM put it 63%, 65% and 67% of the way up their gaps, and differ by 4% of the gap. These results aren't independent: the hybrids start from r²SCAN's structures and spins, or from each other's, and try no other charge, and r²SCAN takes HSE06's band edges.", "formation_energy_from_the_elements_in_mid_gap": {"about": "The guest comes from its element at 0 K, and any atom that it replaces returns to its own, so no compound limits their chemical potentials. The Fermi level is in the middle of HSE06's gap, and each method has its own lowest charge there. The elements have r²SCAN's structures and magnetic orders in each method, but for weak moments and moves worth under 0.05 eV, and any change that r²SCAN found in a larger supercell is added in each. Unless it's noted otherwise, the r²SCAN and rev-vdW-DF2 values are VASP's, shifted by our DFT code's difference from it on single points in r²SCAN. The HSE06 value comes from the same code and supercells as its levels, with no dispersion forces. The rev-vdW-DF2 value comes from single points in VASP on r²SCAN's structures and spins, at each charge within 0.5 eV of the lowest in r²SCAN. HSE06's and rev-vdW-DF2's formation energies haven't been checked against measurements.", "r²SCAN": {"program": "VASP, shifted towards our DFT code", "charge": 1, "energy_eV": 6.41}, "HSE06": {"program": "our DFT code", "charge": 1, "energy_eV": 6.48, "by_charge_with_fermi_level_at_valence_band_top_eV": {"+1": 3.86, "0": 7.25, "−1": 10.8}}, "rev-vdW-DF2": {"program": "VASP, shifted towards our DFT code", "charge": 1, "energy_eV": 6.44}, "agreement": {"on_the_sign": "they agree", "spread_eV": 0.07, "spread_as_percent_of_the_mean_size": 1}}, "explaining_quantities": {"about": "These are for the first supercell, and the charges that came out stable, except those whose energy is only an estimate. Each functional relaxes from the last one's structure, and stops once it's predicted to gain under 8 meV more (16 in r²SCAN, after its first step), so distances may be a few hundredths of an Å off its own minimum, or still the last one's. One k-point can split bonds that should be equal, by as much as 6% for a soft centre in a narrow gap, and so a splitting of that size doesn't show a real distortion. A guest's move off its site may be false too. Orbitals are Kohn–Sham ones at the supercell's one k-point, which misses the band edges, and count from that functional's own valence-band top with no correction for the cell's charge, so they aren't transition levels. The nearest atoms needn't all be bonded.", "host_band_edges_on_r²SCAN's_structure_with_the_mean_potentials_aligned": {"r²SCAN": {"valence_band_top_eV": 0.0, "conduction_band_bottom_eV": 4.48}, "HSE06": {"valence_band_top_eV": -0.63, "conduction_band_bottom_eV": 4.59}}, "host_static_permittivity_in_r²SCAN_principal_values": [8.0, 8.0, 9.3], "r²SCAN": {"moments_and_shares": "within VASP's atomic spheres", "nearest_atoms_of_the_replaced_atom_Å": {"N": [1.89, 1.89, 1.89, 1.91]}, "by_charge": {"+1": {"nearest_atoms_Å": {"N": [2.11, 2.11, 2.11, 2.13]}, "guest_off_its_site_Å": 0.01, "largest_move_of_a_host_atom_Å": 0.23, "the_cell's_moment_μB": 0, "highest_filled_orbital": {"eV": -0.23, "percent_on_the_guest": 1}, "lowest_empty_orbital": {"eV": 3.32, "percent_on_the_guest": 30}}, "0": {"nearest_atoms_Å": {"N": [2.2, 2.22, 2.23, 2.29]}, "guest_off_its_site_Å": 0.04, "largest_move_of_a_host_atom_Å": 0.42, "the_cell's_moment_μB": 1, "moment_on_the_guest_μB": 0.15, "highest_filled_orbital": {"eV": 2.5, "percent_on_the_guest": 28}, "lowest_empty_orbital": {"eV": 3.3, "percent_on_the_guest": 28}}, "-1": {"nearest_atoms_Å": {"N": [2.26, 2.27, 2.28, 2.57]}, "guest_off_its_site_Å": 0.13, "largest_move_of_a_host_atom_Å": 0.79, "the_cell's_moment_μB": 0, "highest_filled_orbital": {"eV": 2.2, "percent_on_the_guest": 26}, "lowest_empty_orbital": {"eV": 5.15, "percent_on_the_guest": 22}}}}, "HSE06": {"moments_and_shares": "Hirshfeld's and Voronoi's, in our DFT code", "nearest_atoms_of_the_replaced_atom_Å": {"N": [1.89, 1.89, 1.89, 1.91]}, "by_charge": {"+1": {"nearest_atoms_Å": {"N": [2.1, 2.1, 2.1, 2.12]}, "guest_off_its_site_Å": 0.01, "largest_move_of_a_host_atom_Å": 0.22, "the_cell's_moment_μB": 0, "highest_filled_orbital": {"eV": -0.24, "percent_on_the_guest": 0}, "lowest_empty_orbital": {"eV": 4.36, "percent_on_the_guest": 26}}, "0": {"nearest_atoms_Å": {"N": [2.2, 2.21, 2.22, 2.27]}, "guest_off_its_site_Å": 0.04, "largest_move_of_a_host_atom_Å": 0.41, "the_cell's_moment_μB": 1, "moment_on_the_guest_μB": 0.2, "highest_filled_orbital": {"eV": 2.81, "percent_on_the_guest": 25}, "lowest_empty_orbital": {"eV": 4.2, "percent_on_the_guest": 24}}, "-1": {"nearest_atoms_Å": {"N": [2.26, 2.27, 2.27, 2.58]}, "guest_off_its_site_Å": 0.13, "largest_move_of_a_host_atom_Å": 0.81, "the_cell's_moment_μB": 0, "highest_filled_orbital": {"eV": 2.37, "percent_on_the_guest": 23}, "lowest_empty_orbital": {"eV": 5.84, "percent_on_the_guest": 18}}}}, "DD-RSH-CAM": {"moments_and_shares": "Hirshfeld's and Voronoi's, in our DFT code", "nearest_atoms_of_the_replaced_atom_Å": {"N": [1.89, 1.89, 1.89, 1.91]}, "by_charge": {"+1": {"nearest_atoms_Å": {"N": [2.1, 2.1, 2.1, 2.12]}, "guest_off_its_site_Å": 0.0, "largest_move_of_a_host_atom_Å": 0.22, "the_cell's_moment_μB": 0, "highest_filled_orbital": {"eV": -0.26, "percent_on_the_guest": 0}, "lowest_empty_orbital": {"eV": 5.35, "percent_on_the_guest": 25}}, "0": {"nearest_atoms_Å": {"N": [2.2, 2.21, 2.22, 2.28]}, "guest_off_its_site_Å": 0.04, "largest_move_of_a_host_atom_Å": 0.41, "the_cell's_moment_μB": 1, "moment_on_the_guest_μB": 0.18, "highest_filled_orbital": {"eV": 2.98, "percent_on_the_guest": 26}, "lowest_empty_orbital": {"eV": 5.29, "percent_on_the_guest": 24}}, "-1": {"nearest_atoms_Å": {"N": [2.25, 2.26, 2.27, 2.6]}, "guest_off_its_site_Å": 0.12, "largest_move_of_a_host_atom_Å": 0.82, "the_cell's_moment_μB": 0, "highest_filled_orbital": {"eV": 2.55, "percent_on_the_guest": 24}, "lowest_empty_orbital": {"eV": 6.72, "percent_on_the_guest": 16}}}}}, "structure": {"host": {"relaxed_in": "r²SCAN", "relaxed_by": "our DFT code", "cell": {"a": 10.019, "b": 6.231, "c": 7.364, "beta": 132.87}, "sites": [["Ga", "2a", 0, 0, 0], ["Al", "2a", 0.0854, 0, 0.6667], ["Al", "2a", 0.5012, 0, 0.0005], ["Al", "2a", 0.5827, 0, 0.666], ["Al", "4b", 0.2511, 0.2502, 0.5008], ["Al", "4b", 0.3348, 0.2494, 0.1681], ["N", "2a", 0.3109, 0, 0.0007], ["N", "2a", 0.3929, 0, 0.6667], ["N", "2a", 0.8052, 0, 1], ["N", "2a", 0.8928, 0, 0.6602], ["N", "4b", 0.0613, 0.2506, 0.5008], ["N", "4b", 0.1471, 0.2548, 0.1709]], "starting_structure": "an ordered model of a disordered alloy, made by putting other elements into a structure from the Materials Project or the Crystallography Open Database and relaxing it with the learned potential PET-OMat"}, "defect_in_r²SCAN": {"supercell_vectors_Å": [[-5.009, -6.231, -5.396], [5.009, -6.231, 5.396], [-5.01, -6.231, 5.398]], "the_16_nearest_atoms_from_the_guest_by_charge_Å": {"+1": [["N", 0.64, 0.0, 2.01], ["N", 0.69, -1.72, -1.0], ["N", 0.69, 1.72, -1.0], ["N", -2.13, 0.0, 0.0], ["N", 3.1, 0.0, -0.04], ["Al", -2.57, 1.6, -0.92], ["Al", -2.57, -1.6, -0.92], ["Al", -2.57, 0.0, 1.85], ["Al", 2.59, -1.59, -0.92], ["Al", 2.59, 1.59, -0.92], ["Ga", 2.59, 0.0, 1.84], ["Al", 0.02, -3.18, 0.0], ["Al", 0.0, 1.59, -2.75], ["Al", 0.0, -1.59, -2.75], ["Al", 0.02, 3.18, 0.0], ["Al", 0.0, -1.6, 2.77]], "0": [["N", 0.71, -0.01, 2.09], ["N", 0.78, 1.8, -1.04], ["N", 0.78, -1.81, -1.04], ["N", -2.29, -0.01, 0.02], ["Al", -2.55, 1.59, -0.91], ["Al", -2.56, -1.6, -0.91], ["N", 3.16, -0.01, -0.04], ["Al", -2.55, -0.01, 1.86], ["Al", 0.07, 3.16, -0.01], ["Al", 0.05, 1.59, -2.74], ["Al", 0.05, -1.61, -2.74], ["Al", 0.07, -3.18, 0.0], ["Al", 0.05, 1.58, 2.78], ["Ga", 2.62, -0.01, 1.84], ["Al", 0.05, -1.59, 2.78], ["Al", 2.63, 1.59, -0.92]], "-1": [["N", 0.84, 0.0, 2.1], ["N", 0.92, 1.81, -1.03], ["N", 0.93, -1.81, -1.03], ["N", -2.57, 0.01, 0.04], ["Al", -2.51, -1.59, -0.89], ["Al", -2.51, 1.6, -0.89], ["Al", 0.16, -1.6, -2.69], ["Al", 0.16, 1.6, -2.69], ["Al", 0.17, -3.14, 0.0], ["Al", -2.51, 0.01, 1.89], ["Al", 0.17, 3.14, 0.0], ["Al", 0.16, -1.56, 2.78], ["Al", 0.16, 1.57, 2.78], ["Ga", 2.73, 0.01, 1.83], ["Al", 2.75, 1.58, -0.89], ["Al", 2.75, -1.58, -0.9]]}}}, "notes": {"on all the methods": ["Charges from +1 to −3 were calculated, in a supercell of 64 atoms whose images lie 9.6 Å apart. There, at one mean-value k-point, away from Γ, VASP relaxed 94 defect structures with PBEsol, and then, with r²SCAN, the best at each charge that the defect held. A relaxation stops, often at its first step in the second functional, once it is predicted to gain under 4 meV more in the first or 8 meV in the second (16 after its first step), and that gain is counted. One that runs out of steps may have up to 50 meV left. The size correction (after Kumagai and Oba) uses a static permittivity of 8.0 to 9.3 by axis. Of the structures in PBEsol, 12 began from random distortions on the reported site, at charges of +1, 0 and −1. Where PBEsol left other forms near the best there, the lowest few were relaxed in r²SCAN too. Last, three in PBEsol began from the best structure of a nearby charge. That stage found no clearly lower state that is counted. Each of three sites of Al had its own search through the charges. The numbers here are for the site Al3, on which the defect costs least in r²SCAN, to within 0.05 eV, at a charge of 0. Of the five sites that Al has, only three were calculated.", "Spin–orbit coupling is left out, and could move a level in the 6p shell of Pb by half an eV or more, though hardly one in its 6s shell.", "The levels on the other sites are only for information, and are from r²SCAN's energies in the first supercell, counted from HSE06's valence-band top. On Al5 it costs 0.01 eV more in mid-gap, and has (+1/0) at 3.32 eV; (0/−1) at 3.54 eV. On Al4 it costs 0.09 eV more in mid-gap, and has (+1/0) at 3.33 eV; (0/−1) at 3.61 eV.", "Only the nearest neighbours are listed, so longer bonds may be left out.", "An element's sites are numbered in the order in which the structure lists them.", "Every value leaves out spin–orbit coupling, which in r²SCAN hardly changes the host's gap.", "The host was relaxed with its symmetry kept. On a coarser k-mesh that both codes took, VASP's gap with the supercell's PAW files differs from our DFT code's in HSE06 by −0.008 eV (−0.2%), and in DD-RSH-CAM by −0.045 eV (−0.7%). The conduction-band bottom is set by our DFT code's gap, so depths below it from VASP's cells would change by as much against VASP's own.", "DD-RSH-CAM's share of exact exchange comes from the electronic permittivity in r²SCAN, and wasn't made self-consistent. Fitted to the screening in the random-phase approximation on r²SCAN's bands, its inverse range is 1.44 Å⁻¹.", "The search can still miss a lower structure. In 91 settled defects of a random sample, twelve further random starting structures at each charge that they held lowered the least energy at some Fermi level by over 0.1 eV in 11, in r²SCAN's first supercell. The median of those falls was 0.4 eV (17% of the gap), and the largest 1.9 eV. Counting unstable charges too, 27 of 424 states fell by over 0.1 eV. This record's values include no such further random structures.", "To scale any error here, 0.1 eV is 1.9% of this crystal's gap in HSE06. The tests and other runs of ours that the methods' notes cite mostly used earlier builds of the programs."], "on r²SCAN": ["Aligned by the mean electrostatic potential, HSE06's valence-band top lies 0.63 eV below r²SCAN's, and its conduction-band bottom 0.11 eV above r²SCAN's, whose gap is 4.48 eV with the supercell's settings. Unless it is said below, a deep level stays put while those edges move, so its depth changes by that edge's shift.", "With r²SCAN, VASP also relaxed the states that are stable or nearly so in a larger supercell, of 128 atoms whose images lie 11.8 Å apart, and corrected them likewise. That changed their energies by −0.02 eV at +1, +0.01 eV at 0 and +0.11 eV at −1. The results include those changes, while the structures and the relaxation that follows a capture are the first cell's. Any other charge takes the change of the nearest one that was repeated. Counting from the valence-band top, the first cell alone gave (+1/0) at 3.29 eV; (0/−1) at 3.54 eV. A still larger cell might move (0/−1) by up to as much again, either way.", "At a charge of +1, it has 4 N at 2.11 to 2.13 Å, where Al had 4 N at 1.89 Å. At a charge of 0, with one unpaired electron and 89% of the atoms' spin on four N and one Pb, it has 4 N at 2.20 to 2.29 Å, where Al had 4 N at 1.89 Å. At a charge of −1, it has 4 N at 2.26 to 2.57 Å, where Al had 4 N at 1.89 Å, and one N atom has moved 0.8 Å away from the defect's site.", "These energies put the crystal 2 meV per atom above its competing phases of other formulas, which is within the functional's error, so it is taken as level with them, which narrows the chemical potentials' range or fixes them.", "At a charge of 0 the defect can capture a hole from the valence-band top, which frees 3.32 eV. The atoms then move, by 1.2 amu^½ Å in mass-weighted distance, and give 0.79 eV to phonons, so the emission peaks at 2.52 eV. Of that relaxation, 0.22 eV is the correction for the cell's size, mostly for the ions' polarisation beyond it. The motion and its forces are only those within the cell. By the forces that set off that motion, the phonons' mean energy is 73 meV, and so the Huang–Rhys factor is 11. That makes the band 0.57 eV wide at half its height in the cold, and 0.60 eV at 300 K. The two states' parabolas cross 2.0 eV up, which is the classical barrier to capture without light. Any error in HSE06's gap passes into these energies. Stiff modes rule the phonons' mean energy, so the Huang–Rhys factor is a lower bound. In our tests of an earlier version of this method in GaN, emission peaks were 0.15 to 0.9 eV too low, or 4 to 26% of its gap.", "With the Fermi level at the valence-band top, the formation energy is 20.35 eV at a charge of −3. By these runs that charge is never stable, and in a larger cell the defect may not keep it.", "N₂ is taken as no richer than at 1000 K and 1 bar, and all else is at 0 K.", "HSE06 often makes so wide a gap too narrow, by a few tenths of an eV or, in the widest, by over 2 eV, so levels may lie further from one edge or both than is given, and one just inside the true gap may be missed. The edges' error also passes into the formation energies of charged states, and of those with a shallow or localised carrier.", "The chemical potentials rest on energies at 0 K in r²SCAN, by our DFT code, of the elements, the host and any competing phases, each relaxed within its symmetry and searched for lower magnetic states in small cells. Those phases were picked from lists of known and predicted crystals by earlier calculations and learned potentials' estimates, so one may have been missed. Unmeasured cells that seem to be only the host with a little of the guest weren't counted."], "on HSE06": ["Our DFT code then relaxed the perfect cell and five of the defect's structures in HSE06, on the same lattice. The perfect cell's atoms moved by up to 0.01 Å, which gained 0.01 eV, and the defect's structures were given the same moves beforehand. The valence-band top and the gap of 5.23 eV are HSE06's by our DFT code for the crystal's own cell, whose atoms were relaxed likewise, but on a k-mesh and with its symmetry kept. That hardly changed the gap.", "At each structure's end our DFT code searched for a lower electronic state, with the net spin free. The atoms were held in that search, so it can miss a state that is lower only once they have moved. For the states that count it found none more than 0.03 eV lower.", "With r²SCAN, VASP also relaxed the states that are stable or nearly so in a larger supercell, of 128 atoms whose images lie 11.8 Å apart, and corrected them likewise. That changed their energies by −0.02 eV at +1, +0.01 eV at 0 and +0.11 eV at −1. HSE06 wasn't run in that cell, and its energies at those charges are given the same changes. A still larger cell might move a level by up to as much again, either way. Any other charge takes the change of the nearest one that was repeated.", "As the Fermi level rises through the gap, the defect's charge goes from +1 to 0, then −1. (+1/0) lies 3.38 eV above the valence-band top and 1.84 eV below the conduction-band bottom. (0/−1) lies 3.56 eV above the valence-band top and 1.67 eV below the conduction-band bottom.", "Counting from the valence-band top, the study from r²SCAN's energies, in the same gap, has (+1/0) at 3.32 eV; (0/−1) at 3.64 eV.", "At a charge of +1, it has 4 N at 2.10 Å, where Al had 4 N at 1.90 Å. At a charge of 0, with one unpaired electron and 81% of the atoms' spin on one Pb and four N, it has 4 N at 2.20 to 2.27 Å, where Al had 4 N at 1.90 Å. At a charge of −1, it has 4 N at 2.26 to 2.58 Å, where Al had 4 N at 1.90 Å, and one N atom has moved 0.8 Å away from the defect's site.", "The defect's own relaxation in HSE06 gained 0.01 eV at +1, 0.01 eV at 0, 0.01 eV at −1, 0.02 eV at −2 and 0.01 eV at −3.", "At a charge of 0 the defect can capture a hole from the valence-band top, which frees 3.38 eV. The atoms then move, by 1.2 amu^½ Å in mass-weighted distance, and give 0.87 eV to phonons, so the emission peaks at 2.51 eV. Of that relaxation, 0.23 eV is the correction for the cell's size, mostly for the ions' polarisation beyond it. The motion and its forces are only those within the cell. By the forces that set off that motion, the phonons' mean energy is 74 meV, and so the Huang–Rhys factor is 12. That makes the band 0.60 eV wide at half its height in the cold, and 0.63 eV at 300 K. The two states' parabolas cross 1.8 eV up, which is the classical barrier to capture without light. Any error in HSE06's gap passes into these energies. Stiff modes rule the phonons' mean energy, so the Huang–Rhys factor is a lower bound. This hybrid's light, as it's calculated here, wasn't checked against measurement.", "The charge 0 is stable by only 0.09 eV, which is within this method's error, so it may not be stable at all. HSE06 often makes so wide a gap too narrow, by a few tenths of an eV or, in the widest, by over 2 eV, so levels may lie further from one edge or both than is given, and one just inside the true gap may be missed."], "on DD-RSH-CAM": ["Our DFT code then relaxed the perfect cell and six of the defect's structures in DD-RSH-CAM, on the same lattice. The perfect cell's atoms moved by up to 0.01 Å, which gained 0.00 eV, and the defect's structures were given the same moves beforehand. The valence-band top and the gap of 5.99 eV are DD-RSH-CAM's by our DFT code for the crystal's own cell, whose atoms were relaxed likewise, but on a k-mesh and with its symmetry kept. That hardly changed the gap. DD-RSH-CAM's share of exact exchange falls from 100% at short range to 23% at long range, which is the inverse of the crystal's electronic permittivity, and is half way between at 0.3 Å.", "At each structure's end our DFT code searched for a lower electronic state, with the net spin free. The atoms were held in that search, so it can miss a state that is lower only once they have moved. For the states that count it found none more than 0.03 eV lower.", "With r²SCAN, VASP also relaxed the states that are stable or nearly so in a larger supercell, of 128 atoms whose images lie 11.8 Å apart, and corrected them likewise. That changed their energies by −0.02 eV at +1, +0.01 eV at 0 and +0.11 eV at −1. DD-RSH-CAM wasn't run in that cell, and its energies at those charges are given the same changes. A still larger cell might move a level by up to as much again, either way. Any other charge takes the change of the nearest one that was repeated.", "As the Fermi level rises through the gap, the defect's charge goes from +1 to 0, then −1. (+1/0) lies 4.01 eV above the valence-band top and 1.98 eV below the conduction-band bottom. (0/−1) lies 4.20 eV above the valence-band top and 1.79 eV below the conduction-band bottom.", "Counting from the valence-band top, the study from r²SCAN's energies, in HSE06's gap of 5.2 eV, has (+1/0) at 3.32 eV; (0/−1) at 3.64 eV. That puts (+1/0) 1.91 eV and (0/−1) 1.59 eV below HSE06's conduction-band bottom.", "At a charge of +1, it has 4 N at 2.10 to 2.12 Å, where Al had 4 N at 1.90 Å. At a charge of 0, with one unpaired electron and 82% of the atoms' spin on four N and one Pb, it has 4 N at 2.20 to 2.28 Å, where Al had 4 N at 1.90 Å. At a charge of −1, it has 4 N at 2.25 to 2.60 Å, where Al had 4 N at 1.90 Å, and one N atom has moved 0.8 Å away from the defect's site.", "The defect's own relaxation in DD-RSH-CAM gained 0.01 eV at +1, 0.02 eV at 0, 0.02 eV at −1, 0.03 eV at −2 and 0.02 eV at −3.", "At a charge of 0 the defect can capture a hole from the valence-band top, which frees 4.01 eV. The atoms then move, by 1.2 amu^½ Å in mass-weighted distance, and give 0.90 eV to phonons, so the emission peaks at 3.11 eV. Of that relaxation, 0.23 eV is the correction for the cell's size, mostly for the ions' polarisation beyond it. The motion and its forces are only those within the cell. By the forces that set off that motion, the phonons' mean energy is 75 meV, and so the Huang–Rhys factor is 12. That makes the band 0.61 eV wide at half its height in the cold, and 0.64 eV at 300 K. The two states' parabolas cross 2.7 eV up, which is the classical barrier to capture without light. Any error in DD-RSH-CAM's gap passes into these energies. Stiff modes rule the phonons' mean energy, so the Huang–Rhys factor is a lower bound. This hybrid's light, as it's calculated here, wasn't checked against measurement.", "The charge 0 is stable by only 0.10 eV, which is within this method's error, so it may not be stable at all."]}, "run_times": ["HSE06 single point, with a search for lower states, in our DFT code, 2 runs (64 atoms): 72 to 99 s each on 8 vCPUs (AMD EPYC).", "HSE06 relaxation, with a search for lower states, in our DFT code, 6 runs (64 atoms): 53 to 385 s each on 8 vCPUs (AMD EPYC, Intel Xeon).", "HSE06 band edges of the host in our DFT code (16 atoms): 16 s on 16 vCPUs (AMD EPYC).", "HSE06 relaxation of the host's own cell in our DFT code (16 atoms): 155 s on 8 vCPUs (Intel Xeon).", "HSE06 band edges of the host in our DFT code (16 atoms): 84 s on 8 vCPUs (Intel Xeon).", "DD-RSH-CAM single point, with a search for lower states, in our DFT code, 2 runs (64 atoms): 89 to 124 s each on 8 vCPUs (AMD EPYC, Intel Xeon).", "DD-RSH-CAM relaxation, with a search for lower states, in our DFT code, 7 runs (64 atoms): 70 to 887 s each on 8 vCPUs (AMD EPYC, Intel Xeon).", "DD-RSH-CAM band edges of the host in our DFT code (16 atoms): 28 s on 16 vCPUs (AMD EPYC).", "DD-RSH-CAM relaxation of the host's own cell in our DFT code (16 atoms): 94 s on 8 vCPUs (AMD EPYC).", "DD-RSH-CAM band edges of the host in our DFT code (16 atoms): 79 s on 8 vCPUs (AMD EPYC).", "HSE06 single point of a reference in our DFT code, 2 runs (1 atoms): 12 to 34 s each on 8 vCPUs (AMD EPYC).", "r²SCAN single point, with a search for lower states, in our DFT code, 4 runs (64 atoms): 20 to 63 s each on 8 vCPUs (AMD EPYC, Intel Xeon).", "r²SCAN single point of a reference in our DFT code, 2 runs (1 atoms): 3 s each on 8 vCPUs (AMD EPYC).", "G₀W₀ of the host in our DFT code (16 atoms): 24 s on 16 vCPUs (AMD EPYC).", "G₀W₀ of a doped supercell in our DFT code, 2 runs (64 atoms): 44 to 46 s each on 16 vCPUs (Intel Xeon)."]}